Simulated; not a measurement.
{"formula": "Rh", "space_group": "Fm-3m", "property": "surface energy and work function", "of": {"face": "(1 1 1)", "termination": "Rh, with Rh at 2.19 Å beneath it as cut"}, "method": {"name": "r²SCAN on a slab", "program": "dft", "known_error": "In our r²SCAN tests, work functions were 0.2 eV too low on average and up to 0.7 (37 faces of 16 crystals), and five elements' mean surface energies within 21% of measurement; compounds' are untested."}, "notes": ["The surface stress is rough: in our test on one face of a metal, it went from 0.8 to 1.9 N/m with the mesh and the thickness.", "The cut breaks 48.0 Rh–Rh (2.69 Å) bonds per nm², for the two new faces together.", "The slab is bare and stoichiometric. A learned potential (PET-OMat) chose its cut and starting positions, from which r²SCAN relaxed it. A reconstruction may have been missed, and no other thickness was tried."], "caution": "The crystal's structure or ground state is in some doubt; see the notes after the results.", "values": {"surface_energy_J_per_m2": 2.27, "work_function_eV": 5.13, "tensile_surface_stress_averaged_over_directions_N_per_m": 2.8, "outer_atoms_move_out_from_slab_middle_A": {"Rh": -0.06}}, "measured": ["The measured work function is 5.3 eV, on the (100) face, on a single crystal (quoted by Tran et al., arXiv:1902.07811, 2019).", "The measured work function is 4.86 ± 0.21 eV, on the (110) face (quoted by Patra et al., arXiv:1702.08515, 2017).", "The measured work function is 5.46 eV, on the (111) face (quoted by Patra et al., arXiv:1702.08515, 2017).", "A measured value depends on the face, and on how clean and flat the surface was.", "Measured: work function 5.4 eV (fcc, (111) face).", "Measured: work function 5.46 eV (single crystal, (111) face, recommended value from a review of measurements)."], "structure": {"cell": {"a": 3.8}, "sites": [["Rh", "4a", 0, 0, 0]], "relaxed_in": "r²SCAN", "starting_structure": "a measured one from the Crystallography Open Database", "slab": {"atoms": 7, "thickness_A": 15.4, "surface_cell": {"a": 2.69, "b": 2.69, "gamma": 120.0}}}, "ground_state": {"method": "r²SCAN", "program": "dft", "energy_above_hull_meV_per_atom": 0, "magnetic_order": "none"}, "notes_on_the_results": {"notes": ["The remaining notes are on the crystal's structure and ground state.", "Learned potentials relaxed some other structures of this formula and put them higher, and DFT didn't calculate them, so one may still be lower."]}, "run_times": {"this_property": ["The learned potential PET-OMat, first guess at the structure, which DFT may not use (1 atom): 10 s on 4 vCPUs (AMD EPYC).", "The learned potential PET-OMat, screening and relaxations of candidate slabs, 3 runs (at most 112 atoms): from 11 s (1 face) to 32 s (7 faces) on 16 vCPUs (AMD EPYC), summing to 56 s.", "r²SCAN relaxation in a fixed cell, 2 runs (196 k-points, cell with vacuum, 3 steps): 14 s (7 atoms) and 25 s (8 atoms) on 4 vCPUs (AMD EPYC).", "r²SCAN relaxation in a fixed cell, 2 runs (cell with vacuum, 3 steps): 38 s (12 atoms, 140 k-points) and 2.5 min (24 atoms, 70 k-points) on 16 vCPUs (Intel Xeon).", "r²SCAN single point, 5 runs: from 5 s (7 atoms, 441 k-points, cell with vacuum) to 17 s (1 atom, 15,435 k-points) on 4 vCPUs, summing to 52 s.", "r²SCAN single point, 3 runs: from 15 s (12 atoms, 315 k-points, cell with vacuum) to 52 s (24 atoms, 168 k-points, cell with vacuum) on 16 vCPUs, summing to 97 s.", "Together these used 97 vCPU-minutes.", "These runs were for 4 cuts of its faces together."]}}